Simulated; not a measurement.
{"series": "elimination from an adsorbed fragment, as the crystal changes (reaction: Si₂H₅* + H* → SiH₂* + SiH₄(g); face: (001)-2×1; cover of the other sites: H; site: neighbouring atoms of two dimers in one row)", "what_changes": "the crystal", "about": "These values are gathered from the members' own records, and the series may have further members that aren't given here. A pair of members is compared in the methods that have both. The methods disagree on it if two put it in opposite orders, each by more than any stated margin, and it's otherwise too close to tell if one is within that margin. Signs are counted likewise. A percentage is null where the mean size is within the margin. Agreement between methods doesn't show that they're right.", "quantities": [{"quantity": "the barrier from the lowest earlier minimum on the surface to the saddle, in eV", "methods_and_checks": ["Plane-wave PAW DFT on slabs in the DFT code, with no zero-point terms. A learned potential proposed the structures, r²SCAN+rVV10 converged them, and any other method is a single point on those. This sort of step hasn't been checked against measurements. Where 17 of our saddles' energies from the gas were set against experiments, mostly for small molecules on silicon and metals, r²SCAN+rVV10 was off by 0.38 eV on average (70% of their mean size), and too low in 16. On the same structures the error was 0.30 eV (55%) in rev-vdW-DF2, 0.28 eV (51%) in RPBE. RPBE has no dispersion term, so can put a state that dispersion binds, as it does a large adsorbed molecule, far too high. The methods' agreement is therefore also counted without it. A value “on a cluster” is a hybrid's on the slab, corrected to the named method on a cluster that is cut from it, and so isn't independent of that hybrid's."], "members": [{"member": "Ge, at neighbouring atoms of two dimers in one row (Ge–Si₂H₅ and Ge–H)", "note": "Its own record lists a doubt.", "r²SCAN+rVV10": 2.51, "CCSD(T) on a cluster": 2.63, "HSE06-D3(BJ)": 2.48, "rev-vdW-DF2": 2.19, "RPBE": 2.35, "ωB97M-V on a cluster": 2.5}, {"member": "Si, at neighbouring atoms of two dimers in one row (Si–Si₂H₅ and Si–H)", "r²SCAN+rVV10": 2.56, "HSE06-D3(BJ)": 2.54, "rev-vdW-DF2": 2.48, "RPBE": 2.68}], "agreement": {"margin": 0.03, "all methods but CCSD(T) on a cluster and RPBE and ωB97M-V on a cluster": {"on_each_member's_sign": {"agree": 2, "disagree": 0}, "on_each_pair's_order": {"agree": 1, "disagree": 0}}, "all methods": {"on_each_member's_sign": {"agree": 2, "disagree": 0}, "on_each_pair's_order": {"agree": 1, "disagree": 0}}, "HSE06-D3(BJ) against r²SCAN+rVV10": {"on_each_member's_sign": {"agree": 2, "disagree": 0}, "on_each_pair's_order": {"agree": 1, "disagree": 0}, "mean_difference": -0.025, "mean_absolute_difference_as_percent_of_the_mean_size": 1.0, "mean_absolute_difference_in_changes_between_members_as_percent_of_their_mean_size": 20.0}, "rev-vdW-DF2 against r²SCAN+rVV10": {"on_each_member's_sign": {"agree": 2, "disagree": 0}, "on_each_pair's_order": {"agree": 1, "disagree": 0}, "mean_difference": -0.2, "mean_absolute_difference_as_percent_of_the_mean_size": 7.9, "mean_absolute_difference_in_changes_between_members_as_percent_of_their_mean_size": 480.0}, "RPBE against r²SCAN+rVV10": {"on_each_member's_sign": {"agree": 2, "disagree": 0}, "on_each_pair's_order": {"agree": 1, "disagree": 0}, "mean_difference": -0.02, "mean_absolute_difference_as_percent_of_the_mean_size": 5.5, "mean_absolute_difference_in_changes_between_members_as_percent_of_their_mean_size": 560.0}}}, {"quantity": "the largest rise on the whole way from the reactants to the products, any desorption included, in eV", "methods_and_checks": ["Plane-wave PAW DFT on slabs in the DFT code, with no zero-point terms. A learned potential proposed the structures, r²SCAN+rVV10 converged them, and any other method is a single point on those. This sort of step hasn't been checked against measurements. Where 17 of our saddles' energies from the gas were set against experiments, mostly for small molecules on silicon and metals, r²SCAN+rVV10 was off by 0.38 eV on average (70% of their mean size), and too low in 16. On the same structures the error was 0.30 eV (55%) in rev-vdW-DF2, 0.28 eV (51%) in RPBE. RPBE has no dispersion term, so can put a state that dispersion binds, as it does a large adsorbed molecule, far too high. The methods' agreement is therefore also counted without it. A value “on a cluster” is a hybrid's on the slab, corrected to the named method on a cluster that is cut from it, and so isn't independent of that hybrid's."], "members": [{"member": "Ge, at neighbouring atoms of two dimers in one row (Ge–Si₂H₅ and Ge–H)", "note": "Its own record lists a doubt.", "r²SCAN+rVV10": 2.51, "CCSD(T) on a cluster": 2.63, "HSE06-D3(BJ)": 2.48, "rev-vdW-DF2": 2.19, "RPBE": 2.35, "ωB97M-V on a cluster": 2.5}, {"member": "Si, at neighbouring atoms of two dimers in one row (Si–Si₂H₅ and Si–H)", "r²SCAN+rVV10": 2.56, "HSE06-D3(BJ)": 2.54, "rev-vdW-DF2": 2.48, "RPBE": 2.68}], "agreement": {"margin": 0.03, "all methods but CCSD(T) on a cluster and RPBE and ωB97M-V on a cluster": {"on_each_member's_sign": {"agree": 2, "disagree": 0}, "on_each_pair's_order": {"agree": 1, "disagree": 0}}, "all methods": {"on_each_member's_sign": {"agree": 2, "disagree": 0}, "on_each_pair's_order": {"agree": 1, "disagree": 0}}, "HSE06-D3(BJ) against r²SCAN+rVV10": {"on_each_member's_sign": {"agree": 2, "disagree": 0}, "on_each_pair's_order": {"agree": 1, "disagree": 0}, "mean_difference": -0.025, "mean_absolute_difference_as_percent_of_the_mean_size": 1.0, "mean_absolute_difference_in_changes_between_members_as_percent_of_their_mean_size": 20.0}, "rev-vdW-DF2 against r²SCAN+rVV10": {"on_each_member's_sign": {"agree": 2, "disagree": 0}, "on_each_pair's_order": {"agree": 1, "disagree": 0}, "mean_difference": -0.2, "mean_absolute_difference_as_percent_of_the_mean_size": 7.9, "mean_absolute_difference_in_changes_between_members_as_percent_of_their_mean_size": 480.0}, "RPBE against r²SCAN+rVV10": {"on_each_member's_sign": {"agree": 2, "disagree": 0}, "on_each_pair's_order": {"agree": 1, "disagree": 0}, "mean_difference": -0.02, "mean_absolute_difference_as_percent_of_the_mean_size": 5.5, "mean_absolute_difference_in_changes_between_members_as_percent_of_their_mean_size": 560.0}}}, {"quantity": "the reaction energy, in eV", "methods_and_checks": ["Plane-wave PAW DFT on slabs in the DFT code, with no zero-point terms. A learned potential proposed the structures, r²SCAN+rVV10 converged them, and any other method is a single point on those. This sort of step hasn't been checked against measurements. Where 17 of our saddles' energies from the gas were set against experiments, mostly for small molecules on silicon and metals, r²SCAN+rVV10 was off by 0.38 eV on average (70% of their mean size), and too low in 16. On the same structures the error was 0.30 eV (55%) in rev-vdW-DF2, 0.28 eV (51%) in RPBE. RPBE has no dispersion term, so can put a state that dispersion binds, as it does a large adsorbed molecule, far too high. The methods' agreement is therefore also counted without it. A value “on a cluster” is a hybrid's on the slab, corrected to the named method on a cluster that is cut from it, and so isn't independent of that hybrid's."], "members": [{"member": "Ge, at neighbouring atoms of two dimers in one row (Ge–Si₂H₅ and Ge–H)", "note": "Its own record lists a doubt.", "r²SCAN+rVV10": 1.08, "CCSD(T) on a cluster": 1.11, "HSE06-D3(BJ)": 1.19, "rev-vdW-DF2": 0.88, "RPBE": 0.69, "ωB97M-V on a cluster": 1.14}, {"member": "Si, at neighbouring atoms of two dimers in one row (Si–Si₂H₅ and Si–H)", "r²SCAN+rVV10": 1.25, "CCSD(T) on a cluster": 1.3, "HSE06-D3(BJ)": 1.34, "rev-vdW-DF2": 1.15, "RPBE": 0.93, "ωB97M-V on a cluster": 1.3}], "agreement": {"margin": 0.03, "all methods but CCSD(T) on a cluster and RPBE and ωB97M-V on a cluster": {"on_each_member's_sign": {"agree": 2, "disagree": 0}, "on_each_pair's_order": {"agree": 1, "disagree": 0}}, "all methods": {"on_each_member's_sign": {"agree": 2, "disagree": 0}, "on_each_pair's_order": {"agree": 1, "disagree": 0}}, "HSE06-D3(BJ) against r²SCAN+rVV10": {"on_each_member's_sign": {"agree": 2, "disagree": 0}, "on_each_pair's_order": {"agree": 1, "disagree": 0}, "mean_difference": 0.1, "mean_absolute_difference_as_percent_of_the_mean_size": 8.6, "mean_absolute_difference_in_changes_between_members_as_percent_of_their_mean_size": 11.8}, "rev-vdW-DF2 against r²SCAN+rVV10": {"on_each_member's_sign": {"agree": 2, "disagree": 0}, "on_each_pair's_order": {"agree": 1, "disagree": 0}, "mean_difference": -0.15, "mean_absolute_difference_as_percent_of_the_mean_size": 12.9, "mean_absolute_difference_in_changes_between_members_as_percent_of_their_mean_size": 58.8}, "CCSD(T) on a cluster against r²SCAN+rVV10": {"on_each_member's_sign": {"agree": 2, "disagree": 0}, "on_each_pair's_order": {"agree": 1, "disagree": 0}, "mean_difference": 0.04, "mean_absolute_difference_as_percent_of_the_mean_size": 3.4, "mean_absolute_difference_in_changes_between_members_as_percent_of_their_mean_size": 11.8}, "RPBE against r²SCAN+rVV10": {"on_each_member's_sign": {"agree": 2, "disagree": 0}, "on_each_pair's_order": {"agree": 1, "disagree": 0}, "mean_difference": -0.355, "mean_absolute_difference_as_percent_of_the_mean_size": 30.5, "mean_absolute_difference_in_changes_between_members_as_percent_of_their_mean_size": 41.2}, "ωB97M-V on a cluster against r²SCAN+rVV10": {"on_each_member's_sign": {"agree": 2, "disagree": 0}, "on_each_pair's_order": {"agree": 1, "disagree": 0}, "mean_difference": 0.055, "mean_absolute_difference_as_percent_of_the_mean_size": 4.7, "mean_absolute_difference_in_changes_between_members_as_percent_of_their_mean_size": 5.9}}}]}